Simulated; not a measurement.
{"material": "amorphous SiO₂/largely crystalline HfO₂ with an oxide layer of 75% Y and 25% W", "family": "dipole layers between amorphous silica and largely crystalline hafnia", "design": {"dopant": "Y", "codopant": "W", "share": 25}, "added_cations_1e14_per_cm2": {"W": 1.81, "Y": 5.44}, "method": "Learned potentials made this structure. NEP89 quenched the two films, and PET-MAD relaxed them, and then, with every mass set to 25 u, melted the middle of the stack at 5000 K, held it at 3200 K for 4.5 ps, cooled it to 1400 K in 9 ps and then to 100 K, and relaxed it. r²SCAN at 500 eV (PAW, Γ point, dipole correction) then relaxed it for up to 12 steps, towards 0.12 eV/Å. Atoms tagged 0 stayed where the potentials put them, and those tagged 2 moved as one body. The undoped stacks' and crystalline oxides' values were calculated beforehand in the DFT code, with the same PAW files. A threshold shift is the vacuum step of a blank, which is the same stack with a layer of HfO₂, less this stack's.", "check_against_measurements": "This method missed its check: for six elements, differences between mean shifts were 0.32 V off, where 0.25 was allowed and predicting no change gives 0.44. That supports a large change's direction, and not its size. The other quantities are unchecked. No measured shift was compared for W. Measured with Y alone, in other stacks: −0.14 V for 0.1 nm of its oxide, and −0.22 V for 0.7 nm (Zheng et al., IEEE Transactions on Electron Devices, 2022).", "limits": "There is no silicon channel, gate metal or fixed charge, and the layer was put at the interface by hand. The potentials have no explicit long-range electrostatics. PET-MAD's energies favour large dipoles more than r²SCAN's do, so it probably exaggerates differences between layers. The slab's free faces can set its gap. The melt's height is fixed by an assumed volume for each oxide, which the added thickness mostly repeats.", "note": "This is one small glass. Its step scatters from glass to glass by 0.6 to 1.2 V, depending on the layer, so only the mean of many is a prediction. A state's shares are as the DFT code divides it among the atoms, and another division would give other shares.", "zero_of_the_shifts": "The blank only adds HfO₂ to HfO₂, which should shift nothing, yet its vacuum step lies 0.26 ± 0.05 V from that of the stack with no layer, for an unknown cause. So the zero of these shifts is unsure by about that much, and those from the blank were mostly more negative than the measured ones.", "threshold_shift_of_all_cells_V": {"mean": -0.401, "standard_error": 0.072, "cells": 128, "mean_from_the_stack_with_no_layer": -0.137}, "r2SCAN": {"vacuum_step_hafnia_less_silica_eV": -1.04, "slab_gap_eV": 3.492, "highest_filled_state_shares": {"O": 0.95, "Si": 0.0, "Hf": 0.05, "Y": 0.0, "W": 0.0}, "lowest_empty_state_shares": {"O": 0.4, "Si": 0.0, "Hf": 0.03, "Y": 0.05, "W": 0.52}, "threshold_shift_V": -0.79, "largest_force_left_eV_per_angstrom": 0.091, "dopants": {"W": {"effective_coordination_number": 4.08, "oxygen_bond_angstrom": 1.789, "share_of_its_oxygens_on_Si": 0.12, "share_of_its_oxygens_on_Hf": 0.38}, "Y": {"effective_coordination_number": 5.33, "oxygen_bond_angstrom": 2.223, "share_of_its_oxygens_on_Si": 0.3, "share_of_its_oxygens_on_Hf": 0.59}}, "Si_O_Si_bridges": 42, "oxygens_on_one_Si": 12, "O_O_bonds": 0}, "structure_from_the_learned_potentials": {"cell_angstrom": [10.5, 10.5, 29.0], "elements": "O O Si O O Si O O O O Si Si O Si O O Si Si Si O Si O O O Si Si O O O O Si Si O O O O Si O O O O O Si O Si Si O Si O O O O Si O O O O O O O O Si O Si Si Si O O Si O O O O O Hf O O O O O O Hf Hf Hf Hf O Hf Hf O O O O O O O Hf O Hf O O O O O O Hf O Hf Hf O O Hf O Hf O O O O O Hf Hf Hf O O Hf O O O Hf O O O Hf Hf O O Hf O O O O Hf Hf O O O O O Y O O Y W O W O O O Y Y O O Y Y O O O O", "tags": "10011100110111100111001010010100011010000001010000110001011001111111010121122121211112211111222221211221122211222122111111112222111221221211222211111111111111111111111", "positions_angstrom": [[1.752, 4.285, 9.341], [4.109, 6.675, 7.135], [1.584, 4.051, 7.659], [10.362, 9.296, 9.494], [5.483, 1.931, 11.941], [1.731, 3.997, 10.951], [2.352, 7.379, 5.382], [8.678, 5.124, 7.276], [4.202, 1.794, 9.741], [8.851, 3.469, 9.388], [1.629, 8.667, 6.103], [8.8, 5.219, 13.252], [1.433, 7.34, 13.851], [1.418, 9.164, 9.171], [8.774, 7.79, 11.012], [1.655, 8.47, 7.729], [7.398, 9.168, 8.192], [3.708, 8.237, 10.642], [9.127, 9.275, 10.503], [2.928, 3.064, 11.526], [3.836, 0.393, 5.96], [2.869, 3.189, 7.191], [3.903, 8.378, 12.222], [0.127, 3.354, 7.494], [5.323, 2.029, 15.088], [7.943, 5.652, 5.912], [7.91, 9.407, 5.092], [1.702, 5.306, 11.963], [6.96, 10.434, 7.271], [2.114, 8.24, 10.292], [5.672, 6.67, 7.555], [6.789, 10.482, 5.651], [5.194, 10.15, 5.41], [4.318, 9.571, 9.831], [6.551, 6.426, 11.069], [5.534, 3.272, 6.317], [1.377, 5.682, 13.53], [0.074, 8.82, 5.615], [6.182, 8.06, 8.251], [6.534, 6.389, 6.224], [7.602, 4.289, 5.039], [2.514, 9.981, 5.708], [3.943, 3.288, 5.961], [2.059, 0.166, 9.239], [9.007, 8.393, 5.817], [7.475, 7.45, 11.936], [3.984, 0.674, 7.566], [2.973, 6.073, 6.129], [8.116, 2.613, 6.942], [3.692, 1.853, 5.206], [0.341, 3.103, 11.264], [5.057, 4.236, 10.657], [9.042, 3.619, 7.79], [3.614, 4.779, 5.307], [7.008, 1.477, 5.006], [4.262, 6.803, 10.068], [8.846, 6.849, 5.265], [2.332, 4.995, 14.634], [8.119, 4.125, 14.157], [8.65, 8.45, 7.416], [5.913, 5.393, 8.523], [3.677, 0.418, 9.123], [8.91, 4.836, 11.657], [9.212, 3.431, 10.952], [4.478, 2.751, 11.028], [5.462, 5.692, 10.111], [10.337, 5.346, 13.806], [8.59, 0.797, 14.259], [7.038, 2.917, 5.776], [7.805, 9.752, 9.641], [1.665, 5.462, 6.88], [6.752, 8.84, 12.448], [0.432, 5.892, 23.988], [9.388, 2.352, 16.625], [2.513, 4.112, 19.845], [8.072, 7.633, 21.979], [5.352, 0.638, 22.174], [5.465, 0.578, 14.338], [8.116, 2.381, 23.933], [3.894, 9.338, 20.346], [0.426, 2.392, 23.993], [8.139, 0.837, 16.296], [2.56, 7.601, 19.872], [10.449, 5.881, 18.769], [3.764, 4.246, 15.833], [0.425, 9.394, 23.994], [6.824, 4.132, 23.56], [7.794, 7.646, 19.891], [9.262, 9.353, 20.28], [8.033, 6.658, 13.237], [3.717, 4.136, 18.12], [6.552, 6.058, 19.831], [8.072, 4.13, 21.975], [8.116, 9.378, 23.939], [5.351, 4.137, 22.17], [1.574, 7.643, 23.565], [0.101, 0.64, 22.177], [2.466, 0.662, 19.88], [2.822, 7.649, 21.978], [1.388, 2.413, 20.078], [0.593, 9.064, 16.253], [8.072, 0.629, 21.981], [5.351, 7.64, 22.172], [9.189, 2.274, 20.131], [5.093, 2.305, 18.474], [0.099, 7.642, 22.178], [4.236, 2.388, 22.46], [6.822, 7.633, 23.563], [6.544, 2.146, 19.922], [9.026, 0.347, 18.176], [1.572, 0.642, 23.568], [8.121, 5.877, 23.934], [9.487, 2.387, 22.462], [3.818, 0.673, 18.428], [5.675, 2.386, 23.988], [2.867, 9.394, 23.938], [1.008, 0.679, 18.304], [9.07, 4.407, 18.218], [5.049, 5.827, 18.421], [0.017, 9.349, 18.577], [10.41, 2.424, 18.513], [1.421, 9.377, 20.034], [3.872, 7.522, 18.329], [7.78, 0.567, 19.786], [2.823, 4.14, 21.974], [2.872, 5.892, 23.929], [2.87, 2.395, 23.936], [9.489, 5.886, 22.461], [9.199, 6.022, 20.341], [6.494, 7.615, 17.894], [3.927, 5.782, 20.238], [9.485, 9.389, 22.465], [6.821, 0.632, 23.565], [6.69, 9.356, 19.951], [5.679, 5.886, 23.984], [4.239, 5.889, 22.456], [3.945, 2.497, 20.24], [0.101, 4.137, 22.176], [1.393, 5.837, 20.196], [1.046, 4.163, 18.278], [1.577, 4.14, 23.563], [4.235, 9.39, 22.463], [5.674, 9.385, 23.991], [2.822, 0.646, 21.981], [8.53, 6.26, 16.019], [1.07, 7.542, 18.37], [8.536, 2.225, 11.749], [7.928, 4.096, 16.295], [3.257, 9.027, 15.334], [6.506, 0.645, 17.826], [5.049, 9.402, 18.492], [1.576, 8.905, 14.818], [6.295, 4.028, 18.025], [7.651, 7.722, 16.449], [4.79, 3.369, 14.341], [6.328, 7.854, 15.273], [1.224, 10.319, 13.808], [7.11, 0.7, 12.487], [10.192, 1.251, 12.958], [9.02, 7.671, 18.219], [4.348, 2.238, 16.414], [5.018, 8.942, 13.896], [7.639, 4.112, 19.841], [6.808, 2.267, 15.726], [9.309, 10.261, 11.747], [8.438, 9.276, 16.084], [4.931, 5.656, 16.338]]}, "structure_after_r2SCAN": {"cell_angstrom": [10.5, 10.5, 29.0], "elements": "O O Si O O Si O O O O Si Si O Si O O Si Si Si O Si O O O Si Si O O O O Si Si O O O O Si O O O O O Si O Si Si O Si O O O O Si O O O O O O O O Si O Si Si Si O O Si O O O O O Hf O O O O O O Hf Hf Hf Hf O Hf Hf O O O O O O O Hf O Hf O O O O O O Hf O Hf Hf O O Hf O Hf O O O O O Hf Hf Hf O O Hf O O O Hf O O O Hf Hf O O Hf O O O O Hf Hf O O O O O Y O O Y W O W O O O Y Y O O Y Y O O O O", "tags": "10011100110111100111001010010100011010000001010000110001011001111111010121122121211112211111222221211221122211222122111111112222111221221211222211111111111111111111111", "positions_angstrom": [[1.763, 4.241, 9.324], [4.109, 6.675, 7.135], [1.584, 4.051, 7.659], [10.322, 9.266, 9.431], [5.509, 1.885, 11.839], [1.706, 3.888, 10.913], [2.352, 7.379, 5.382], [8.678, 5.124, 7.276], [4.144, 1.768, 9.716], [8.817, 3.386, 9.356], [1.629, 8.667, 6.103], [8.763, 5.052, 13.167], [1.375, 7.16, 13.744], [1.383, 9.152, 9.156], [8.74, 7.653, 10.868], [1.655, 8.47, 7.729], [7.398, 9.168, 8.192], [3.65, 8.191, 10.591], [9.12, 9.164, 10.465], [2.899, 2.977, 11.528], [3.836, 0.393, 5.96], [2.869, 3.189, 7.191], [3.796, 8.296, 12.174], [0.127, 3.354, 7.494], [5.21, 1.742, 14.858], [7.943, 5.652, 5.912], [7.91, 9.407, 5.092], [1.634, 5.209, 11.886], [6.96, 10.434, 7.271], [2.058, 8.199, 10.258], [5.672, 6.67, 7.555], [6.789, 10.482, 5.651], [5.194, 10.15, 5.41], [4.271, 9.536, 9.812], [6.522, 6.269, 11.075], [5.534, 3.272, 6.317], [1.302, 5.514, 13.454], [0.074, 8.82, 5.615], [6.182, 8.06, 8.251], [6.534, 6.389, 6.224], [7.602, 4.289, 5.039], [2.514, 9.981, 5.708], [3.943, 3.288, 5.961], [2.022, 0.151, 9.229], [9.007, 8.393, 5.817], [7.489, 7.303, 11.855], [3.984, 0.674, 7.566], [2.973, 6.073, 6.129], [8.116, 2.613, 6.942], [3.692, 1.853, 5.206], [0.336, 2.976, 11.194], [4.952, 4.199, 10.608], [9.042, 3.619, 7.79], [3.614, 4.779, 5.307], [7.008, 1.477, 5.006], [4.249, 6.78, 10.028], [8.846, 6.849, 5.265], [2.242, 4.774, 14.523], [8.02, 3.916, 13.967], [8.65, 8.45, 7.416], [5.913, 5.393, 8.523], [3.638, 0.39, 9.108], [8.902, 4.702, 11.577], [9.213, 3.286, 10.902], [4.444, 2.703, 11.004], [5.415, 5.637, 10.088], [10.284, 5.117, 13.765], [8.437, 0.523, 14.087], [7.038, 2.917, 5.776], [7.789, 9.729, 9.657], [1.665, 5.462, 6.88], [6.736, 8.673, 12.337], [0.269, 5.46, 23.727], [9.274, 1.963, 16.384], [2.369, 3.695, 19.586], [7.909, 7.201, 21.718], [5.189, 0.206, 21.913], [5.383, 0.319, 14.078], [7.954, 1.949, 23.673], [3.735, 8.92, 20.076], [0.264, 1.96, 23.732], [7.99, 0.468, 16.097], [2.413, 7.19, 19.612], [10.32, 5.464, 18.512], [3.662, 3.927, 15.652], [0.262, 8.962, 23.733], [6.662, 3.7, 23.3], [7.651, 7.24, 19.643], [9.11, 8.935, 20.035], [8.095, 6.542, 13.156], [3.585, 3.751, 17.865], [6.414, 5.644, 19.611], [7.909, 3.698, 21.715], [7.954, 8.946, 23.678], [5.188, 3.705, 21.91], [1.411, 7.211, 23.304], [-0.061, 0.208, 21.916], [2.329, 0.246, 19.617], [2.659, 7.217, 21.717], [1.239, 2.003, 19.836], [0.535, 8.798, 16.101], [7.909, 0.197, 21.72], [5.188, 7.209, 21.912], [9.038, 1.859, 19.906], [4.95, 1.886, 18.213], [-0.063, 7.21, 21.917], [4.073, 1.956, 22.199], [6.66, 7.201, 23.303], [6.388, 1.714, 19.666], [8.894, -0.023, 17.96], [1.409, 0.21, 23.307], [7.958, 5.445, 23.673], [9.325, 1.955, 22.202], [3.678, 0.256, 18.16], [5.512, 1.954, 23.727], [2.705, 8.962, 23.678], [0.878, 0.277, 18.065], [8.944, 3.978, 17.992], [4.935, 5.428, 18.209], [-0.121, 8.952, 18.338], [10.269, 2.011, 18.29], [1.271, 8.962, 19.784], [3.738, 7.102, 18.083], [7.63, 0.149, 19.562], [2.66, 3.708, 21.714], [2.71, 5.46, 23.668], [2.707, 1.964, 23.676], [9.327, 5.454, 22.201], [9.056, 5.61, 20.073], [6.393, 7.218, 17.678], [3.778, 5.361, 19.994], [9.323, 8.957, 22.204], [6.658, 0.2, 23.304], [6.535, 8.946, 19.7], [5.516, 5.454, 23.724], [4.077, 5.457, 22.196], [3.794, 2.077, 19.971], [-0.061, 3.705, 21.916], [1.245, 5.418, 19.935], [0.919, 3.743, 18.018], [1.414, 3.708, 23.302], [4.072, 8.958, 22.203], [5.512, 8.954, 23.731], [2.66, 0.214, 21.721], [8.449, 5.889, 15.84], [0.93, 7.134, 18.111], [8.551, 2.047, 11.658], [7.802, 3.738, 16.092], [3.234, 8.827, 15.245], [6.357, 0.23, 17.55], [4.908, 8.983, 18.224], [1.559, 8.724, 14.694], [6.155, 3.616, 17.809], [7.571, 7.358, 16.247], [4.691, 3.102, 14.147], [6.226, 7.47, 15.092], [1.201, 10.167, 13.723], [7.057, 0.511, 12.272], [10.115, 1.096, 12.971], [8.89, 7.308, 17.974], [4.2, 1.867, 16.157], [5.006, 8.699, 13.79], [7.498, 3.688, 19.6], [6.679, 1.943, 15.532], [9.329, 10.07, 11.748], [8.354, 8.917, 15.858], [4.881, 5.286, 16.135]]}, "run_times": ["melt and quench of 2 cells with the learned potential PET-MAD, 64 runs (167 atoms): 2,083 to 6,681 s each on 4 vCPUs (AMD EPYC, Intel Xeon).", "r²SCAN relaxation, 128 runs (167 atoms): 107 to 625 s each on 16 vCPUs (AMD EPYC, Intel Xeon).", "HSE06 single point, 4 runs (167 atoms): 434 to 575 s each on 16 vCPUs (AMD EPYC)."]}